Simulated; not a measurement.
{"material": "amorphous SiO₂/largely crystalline HfO₂ with an oxide layer of 50% Al and 50% Tm", "family": "dipole layers between amorphous silica and largely crystalline hafnia", "design": {"dopant": "Tm", "codopant": "Al", "share": 50}, "added_cations_1e14_per_cm2": {"Al": 3.63, "Tm": 3.63}, "method": "Learned potentials made this structure. NEP89 quenched the two films, and PET-MAD relaxed them, and then, with every mass set to 25 u, melted the middle of the stack at 5000 K, held it at 3200 K for 4.5 ps, cooled it to 1400 K in 9 ps and then to 100 K, and relaxed it. r²SCAN in our DFT code at 500 eV (PAW, Γ point, dipole correction) then relaxed it for up to 12 steps, towards 0.12 eV/Å. Atoms tagged 0 stayed where the potentials put them, and those tagged 2 moved as one body. The undoped stacks' and crystalline oxides' values were calculated beforehand in our DFT code, with the same PAW files. A threshold shift is the vacuum step of a blank, which is the same stack with a layer of HfO₂, less this stack's. The learned potential is poor for open 4f shells, so it melted Lu in place of Tm, and only the DFT relaxation tells the two apart. There Tm is trivalent, with its 4f electrons held in the core, so their levels are left out of the gap.", "check_against_measurements": "This method missed its check: for six elements, differences between mean shifts were 0.32 V off, where 0.25 was allowed and predicting no change gives 0.44. That supports a large change's direction, and not its size. The other quantities are unchecked. Measured with Al alone, in other stacks: +40 mV for each 10¹⁴/cm² (Suarez-Segovia et al., IEEE Electron Device Letters), and +0.12 V for 0.56 nm of its oxide (Zheng et al., IEEE Transactions on Electron Devices, 2022). No measured shift was compared for Tm.", "limits": "There is no silicon channel, gate metal or fixed charge, and the layer was put at the interface by hand. The potentials have no explicit long-range electrostatics. PET-MAD's energies favour large dipoles more than r²SCAN's do, so it probably exaggerates differences between layers. The slab's free faces can set its gap. The melt's height is fixed by an assumed volume for each oxide, which the added thickness mostly repeats.", "note": "This is one small glass. Its step scatters from glass to glass by 0.6 to 1.2 V, depending on the layer, so only the mean of many is a prediction. A state's shares are as our DFT code divides it among the atoms, and another division would give other shares.", "caution": "Some of these results are doubtful; see the notes after them.", "zero_of_the_shifts": "The blank only adds HfO₂ to HfO₂, which should shift nothing, yet its vacuum step lies 0.26 ± 0.05 V from that of the stack with no layer, for an unknown cause. So the zero of these shifts is unsure by about that much, and those from the blank were mostly more negative than the measured ones. This layer's mean shift is negative from the blank and positive from the stack with no layer, so the calculation doesn't show which way it moves a threshold.", "threshold_shift_of_all_cells_V": {"mean": -0.088, "standard_error": 0.086, "cells": 127, "mean_from_the_stack_with_no_layer": 0.173}, "r2SCAN": {"vacuum_step_hafnia_less_silica_eV": -2.871, "slab_gap_eV": 2.872, "highest_filled_state_shares": {"O": 0.94, "Si": 0.03, "Hf": 0.0, "Tm": 0.02, "Al": 0.01}, "lowest_empty_state_shares": {"O": 0.43, "Si": 0.0, "Hf": 0.57, "Tm": 0.0, "Al": 0.0}, "threshold_shift_V": 1.196, "largest_force_left_eV_per_angstrom": 0.105, "dopants": {"Al": {"effective_coordination_number": 4.11, "oxygen_bond_angstrom": 1.782, "share_of_its_oxygens_on_Si": 0.35, "share_of_its_oxygens_on_Hf": 0.65}, "Tm": {"effective_coordination_number": 5.1, "oxygen_bond_angstrom": 2.197, "share_of_its_oxygens_on_Si": 0.5, "share_of_its_oxygens_on_Hf": 0.61}}, "Si_O_Si_bridges": 40, "oxygens_on_one_Si": 16, "O_O_bonds": 0}, "structure_from_the_learned_potentials": {"cell_angstrom": [10.5, 10.5, 29.0], "elements": "O O O Si O O O Si Si Si O O O O Si O O O O O O O O O O Si Si O O O Si Si O Si O O Si O O O Si Si Si O Si O O Si O O O O O O O O Si O Si O O Si Si O Si O Si Si O Si O O O Hf O O Hf O O Hf O O O Hf O O Hf Hf Hf O O Hf Hf O O O Hf Hf O O O O O O O Hf O Hf Hf Hf O O O O O O O Hf O O Hf O O Hf O Hf O O O Hf Hf O Hf O O O O O O O O Hf Hf O Tm O O Tm Al O Al O O O O Tm O Al O Tm Al O O O", "tags": "10011101101011011000001010011010111000100000101001110010001011000011011122122111111212222111221121222212211112121222111122112111111121211222212111111111111111111111", "positions_angstrom": [[9.343, 3.241, 12.351], [8.244, 7.063, 5.284], [1.873, 1.411, 7.103], [0.106, 8.377, 15.394], [4.261, 8.0, 17.531], [2.585, 6.336, 10.211], [1.326, 9.439, 7.372], [7.277, 6.46, 10.98], [9.923, 2.644, 9.738], [7.905, 9.722, 8.579], [8.53, 7.037, 11.8], [9.821, 8.393, 6.562], [7.515, 5.975, 9.454], [7.912, 4.278, 17.477], [4.308, 3.884, 6.492], [2.549, 0.625, 12.017], [8.044, 2.989, 14.668], [9.495, 9.501, 8.909], [7.973, 9.884, 5.368], [5.726, 4.216, 5.769], [7.394, 2.097, 5.636], [3.8, 10.243, 7.597], [10.341, 0.83, 12.704], [7.485, 3.846, 7.685], [6.78, 5.209, 11.884], [7.238, 3.66, 6.073], [0.405, 1.994, 6.852], [0.791, 2.576, 10.561], [5.4, 3.507, 10.455], [1.698, 5.361, 7.839], [5.92, 8.425, 14.275], [2.68, 9.256, 8.22], [2.887, 3.843, 10.366], [3.007, 9.736, 11.286], [8.923, 1.561, 10.451], [7.784, 0.582, 7.698], [1.443, 4.853, 6.308], [3.001, 4.612, 5.798], [6.171, 1.338, 14.812], [8.394, 4.509, 5.294], [8.338, 4.94, 8.543], [3.43, 1.327, 7.493], [1.965, 6.646, 8.778], [0.536, 7.417, 8.835], [6.049, 9.115, 11.192], [4.382, 4.26, 8.096], [9.314, 4.145, 9.569], [0.031, 8.687, 7.965], [7.431, 8.528, 7.541], [2.355, 9.656, 9.773], [4.614, 9.794, 10.965], [6.052, 7.519, 10.897], [0.649, 3.451, 6.216], [0.347, 5.81, 5.505], [7.071, 9.714, 10.009], [4.195, 2.248, 6.405], [9.213, 5.822, 5.82], [9.158, 5.789, 7.447], [5.503, 4.263, 11.895], [9.852, 1.128, 5.972], [7.51, 2.786, 19.434], [9.052, 1.696, 12.068], [8.248, 0.815, 6.145], [3.086, 7.684, 8.159], [8.273, 8.459, 6.125], [10.147, 2.132, 8.248], [2.736, 5.156, 11.284], [4.138, 3.383, 9.448], [3.798, 1.894, 8.965], [6.945, 2.288, 13.723], [1.603, 5.427, 12.385], [4.145, 5.166, 12.155], [9.139, 1.065, 21.44], [5.216, 9.902, 22.141], [7.252, 7.471, 14.513], [3.942, 2.759, 23.339], [5.415, 6.222, 21.828], [1.48, 8.226, 18.104], [9.519, 7.881, 20.944], [2.739, 4.556, 19.553], [5.722, 5.46, 16.927], [1.766, 8.136, 15.464], [0.899, 2.082, 16.282], [2.835, 7.785, 23.085], [10.146, 8.004, 13.912], [1.047, 4.435, 21.646], [5.309, 2.689, 21.798], [7.769, 1.022, 22.977], [0.378, 6.432, 21.628], [4.436, 0.196, 17.388], [4.91, 2.642, 19.696], [9.239, 3.962, 19.05], [2.595, 4.438, 22.948], [3.396, 9.74, 23.534], [9.039, 4.054, 21.159], [7.145, 6.876, 20.774], [10.477, 2.633, 21.905], [3.995, 0.894, 19.27], [6.015, 8.171, 22.63], [6.864, 6.01, 23.326], [3.802, 4.342, 21.303], [6.33, 4.408, 21.421], [5.141, 9.871, 19.716], [8.729, 9.544, 22.939], [1.141, 8.38, 22.176], [0.58, 6.503, 17.942], [0.282, 2.73, 19.872], [4.484, 1.452, 15.78], [0.775, 1.54, 18.334], [7.99, 7.644, 22.5], [9.32, 1.966, 17.943], [9.138, 2.692, 23.458], [2.581, 8.522, 12.242], [1.464, 2.768, 23.51], [1.566, 6.194, 23.389], [1.119, 0.776, 21.97], [8.977, 5.613, 14.464], [8.224, 0.77, 19.386], [0.344, 4.417, 17.739], [9.33, 6.17, 19.012], [10.227, 9.872, 21.377], [3.869, 7.812, 21.427], [10.484, 9.986, 15.674], [1.048, 0.908, 14.652], [6.153, 0.079, 23.716], [6.039, 3.95, 18.454], [10.226, 0.045, 19.444], [1.441, 6.092, 19.845], [7.622, 1.258, 12.681], [6.069, 9.236, 17.727], [1.93, 3.944, 16.324], [5.907, 9.282, 15.692], [7.901, 4.336, 22.824], [2.805, 0.225, 15.352], [6.432, 0.961, 21.412], [4.601, 5.418, 19.223], [2.703, 5.513, 17.563], [6.663, 2.775, 23.306], [9.294, 6.068, 22.836], [3.819, 0.963, 21.462], [4.02, 6.05, 23.347], [2.729, 9.214, 16.998], [2.695, 1.159, 23.109], [7.865, 9.376, 19.86], [7.71, 2.163, 16.512], [6.285, 9.21, 12.849], [9.87, 7.397, 16.513], [2.608, 7.096, 13.691], [1.286, 1.785, 11.98], [2.24, 0.152, 18.511], [4.36, 6.26, 17.634], [4.555, 7.57, 14.249], [3.529, 3.102, 15.587], [2.514, 2.816, 18.518], [1.429, 5.267, 15.061], [0.006, 4.482, 13.5], [5.76, 3.19, 13.074], [8.697, 7.077, 13.524], [5.674, 2.591, 17.118], [7.776, 6.156, 16.247], [8.188, 7.603, 19.518], [7.279, 0.332, 17.669], [7.276, 7.64, 17.934], [1.363, 2.622, 13.601]]}, "structure_after_r2SCAN": {"cell_angstrom": [10.5, 10.5, 29.0], "elements": "O O O Si O O O Si Si Si O O O O Si O O O O O O O O O O Si Si O O O Si Si O Si O O Si O O O Si Si Si O Si O O Si O O O O O O O O Si O Si O O Si Si O Si O Si Si O Si O O O Hf O O Hf O O Hf O O O Hf O O Hf Hf Hf O O Hf Hf O O O Hf Hf O O O O O O O Hf O Hf Hf Hf O O O O O O O Hf O O Hf O O Hf O Hf O O O Hf Hf O Hf O O O O O O O O Hf Hf O Tm O O Tm Al O Al O O O O Tm O Al O Tm Al O O O", "tags": "10011101101011011000001010011010111000100000101001110010001011000011011122122111111212222111221121222212211112121222111122112111111121211222212111111111111111111111", "positions_angstrom": [[9.321, 3.203, 12.208], [8.244, 7.063, 5.284], [1.873, 1.411, 7.103], [0.182, 8.437, 15.268], [4.33, 8.056, 17.398], [2.615, 6.311, 10.19], [1.326, 9.439, 7.372], [7.22, 6.517, 10.921], [9.905, 2.652, 9.713], [7.905, 9.722, 8.579], [8.486, 7.136, 11.686], [9.821, 8.393, 6.562], [7.461, 5.954, 9.431], [7.998, 4.327, 17.318], [4.308, 3.884, 6.492], [2.479, 0.545, 12.107], [8.159, 3.043, 14.517], [9.495, 9.501, 8.909], [7.973, 9.884, 5.368], [5.726, 4.216, 5.769], [7.394, 2.097, 5.636], [3.8, 10.243, 7.597], [10.343, 0.817, 12.634], [7.485, 3.846, 7.685], [6.724, 5.315, 11.898], [7.238, 3.66, 6.073], [0.405, 1.994, 6.852], [0.8, 2.581, 10.494], [5.405, 3.554, 10.455], [1.698, 5.361, 7.839], [5.957, 8.453, 14.197], [2.68, 9.256, 8.22], [2.898, 3.799, 10.37], [2.996, 9.707, 11.28], [8.936, 1.504, 10.366], [7.784, 0.582, 7.698], [1.443, 4.853, 6.308], [3.001, 4.612, 5.798], [6.312, 1.381, 14.739], [8.394, 4.509, 5.294], [8.338, 4.94, 8.543], [3.43, 1.327, 7.493], [1.965, 6.646, 8.778], [0.536, 7.417, 8.835], [6.017, 9.152, 11.136], [4.382, 4.26, 8.096], [9.306, 4.155, 9.576], [0.031, 8.687, 7.965], [7.431, 8.528, 7.541], [2.338, 9.661, 9.778], [4.59, 9.865, 10.954], [5.979, 7.559, 10.82], [0.649, 3.451, 6.216], [0.347, 5.81, 5.505], [7.06, 9.74, 9.994], [4.195, 2.248, 6.405], [9.213, 5.822, 5.82], [9.158, 5.789, 7.447], [5.49, 4.316, 11.889], [9.852, 1.128, 5.972], [7.593, 2.834, 19.255], [9.056, 1.643, 11.97], [8.248, 0.815, 6.145], [3.086, 7.684, 8.159], [8.273, 8.459, 6.125], [10.147, 2.132, 8.248], [2.711, 5.122, 11.247], [4.156, 3.379, 9.436], [3.798, 1.894, 8.965], [7.026, 2.33, 13.611], [1.545, 5.387, 12.302], [4.09, 5.163, 12.183], [9.223, 1.132, 21.244], [5.299, 9.969, 21.945], [7.311, 7.545, 14.422], [4.026, 2.826, 23.143], [5.498, 6.29, 21.632], [1.563, 8.251, 17.941], [9.617, 7.937, 20.749], [2.819, 4.607, 19.356], [5.817, 5.524, 16.778], [1.828, 8.124, 15.326], [1.012, 2.092, 16.103], [2.919, 7.852, 22.889], [10.133, 8.175, 13.797], [1.131, 4.502, 21.45], [5.392, 2.756, 21.602], [7.853, 1.09, 22.78], [0.461, 6.498, 21.432], [4.509, 0.265, 17.239], [4.979, 2.719, 19.524], [9.342, 4.016, 18.868], [2.679, 4.505, 22.752], [3.48, 9.807, 23.338], [9.124, 4.114, 20.969], [7.239, 6.931, 20.584], [10.56, 2.7, 21.709], [4.057, 0.973, 19.082], [6.098, 8.238, 22.434], [6.947, 6.077, 23.13], [3.885, 4.409, 21.107], [6.413, 4.475, 21.225], [5.222, 9.953, 19.553], [8.813, 9.61, 22.743], [1.224, 8.447, 21.98], [0.691, 6.535, 17.725], [0.386, 2.763, 19.696], [4.586, 1.497, 15.619], [0.854, 1.568, 18.14], [8.074, 7.711, 22.304], [9.409, 2.017, 17.778], [9.222, 2.759, 23.262], [2.648, 8.449, 12.205], [1.548, 2.835, 23.314], [1.649, 6.261, 23.193], [1.203, 0.843, 21.774], [9.029, 5.718, 14.313], [8.298, 0.823, 19.224], [0.473, 4.426, 17.608], [9.425, 6.221, 18.814], [10.31, 9.94, 21.181], [3.952, 7.879, 21.231], [10.662, 10.039, 15.633], [1.19, 0.884, 14.462], [6.236, 0.146, 23.52], [6.116, 4.016, 18.294], [10.304, 0.089, 19.258], [1.538, 6.148, 19.657], [7.616, 1.246, 12.579], [6.122, 9.294, 17.593], [2.028, 3.938, 16.153], [5.943, 9.355, 15.574], [7.985, 4.403, 22.628], [2.942, 0.235, 15.188], [6.516, 1.028, 21.216], [4.685, 5.492, 19.06], [2.817, 5.536, 17.375], [6.746, 2.842, 23.11], [9.377, 6.135, 22.64], [3.902, 1.03, 21.266], [4.104, 6.118, 23.151], [2.802, 9.261, 16.84], [2.778, 1.226, 22.913], [7.97, 9.438, 19.763], [7.786, 2.226, 16.382], [6.276, 9.243, 12.781], [9.933, 7.452, 16.367], [2.708, 6.975, 13.616], [1.289, 1.776, 11.882], [2.317, 0.187, 18.35], [4.453, 6.323, 17.469], [4.624, 7.552, 14.221], [3.618, 3.131, 15.379], [2.618, 2.841, 18.329], [1.426, 5.296, 14.969], [-0.043, 4.441, 13.406], [5.799, 3.231, 13.048], [8.736, 7.191, 13.392], [5.727, 2.658, 16.973], [7.874, 6.226, 16.113], [8.295, 7.669, 19.342], [7.341, 0.387, 17.532], [7.366, 7.73, 17.785], [1.386, 2.639, 13.479]]}, "notes_on_the_results": {"known_limit": "Where our DFT code holds a lanthanide's 4f shell in the core, it uses pslibrary's PAW files with an added f projector. That projector was set by agreement with VASP, so a repeat in VASP isn't wholly independent. "}, "run_times": ["melt and quench of 2 cells with the learned potential PET-MAD, 64 runs (164 atoms): 3,037 to 5,929 s each on 4 vCPUs (AMD EPYC, Intel Xeon).", "r²SCAN relaxation in our DFT code, 127 runs (164 atoms): 94 to 840 s each on 16 vCPUs (AMD EPYC, Intel Xeon).", "HSE06 single point in our DFT code, 4 runs (164 atoms): 530 to 1,198 s each on 16 vCPUs (AMD EPYC, Intel Xeon)."]}